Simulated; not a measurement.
{"formula": "Sb2S3", "space_group": "Pnma", "property": "barrier to an ion's migration", "of": {"ion": "S", "charge": -2, "mechanism": "vacancy", "path": "the easiest"}, "method": {"name": "r²SCAN+rVV10 in a supercell, on paths from nudged elastic bands in the learned potential PET-MAD", "program": "Our DFT code, with UPET 0.3.1 and ASE 3.30 for the paths", "known_error": "For doubly charged ions in crystals without moments we have compared only four barriers with measurements, which plain r²SCAN missed by 0.1 to 0.3 eV, three of them too low."}, "notes": ["The barrier is the least energy, above the lowest form of one isolated vacancy, at which the hops that were found join into an endless path. The energy to make the vacancy, its binding to other defects, and zero-point motion are left out.", "The supercell has 60 atoms and repeats every 11.2 Å, with the crystal's lattice held. The vacancy is made by removing S²⁻, against a uniform background charge, so no polaron goes with it.", "The potential's own values come from structures that the learned potential PET-MAD relaxed and DFT didn't. The potential was trained on r²SCAN, and has no notion of charge.", "An element's sites are numbered in the order in which the structure lists them.", "Fixed settings of the search for hops, unless a run says otherwise: BFGS relaxes the defect's forms to 0.015 eV/Å or for 150 steps, whichever comes first. A band starts with 5 to 9 images between its ends, and has springs of 1 eV/Å² and the improved tangent. FIRE moves it to 0.3 eV/Å or for 25 steps, and then, with its top image climbing and looser limits for the others, to 0.04 eV/Å or for 80 steps. A band that passes a resting place is split there. A top image that hasn't settled is then moved on its own, by BFGS. A hop is given up if its ends relax to other places, if over 0.12 eV/Å is left on its top image, or if an atom jumps over 2.2 Å between images. In a larger cell BFGS relaxes each form and saddle to 0.01 eV/Å or for 110 steps, with a saddle kept from moving along its band. Any band still running 120 minutes into the search is stopped, and so is any relaxation at 180 minutes.", "Fixed settings of DFT's correction of a hop: it takes up to 10 quasi-Newton steps, which start from the potential's force constants and move no atom over 0.2 Å. They end once the next is predicted to change the energy by under 0.02 eV, or 0.06 after the last that is allowed, and that change is added. A saddle whose first forces reach 0.15 eV/Å (rms) is also tested by a step off it, if any step is left.", "The values leave out spin–orbit coupling.", "The remaining notes are on the crystal's structure and ground state.", "The gap in r²SCAN+rVV10 is typically 20 to 30% too narrow, by our tests."], "caution": "Some of these results are doubtful; see the notes after them.", "structure": {"cell": {"a": 11.479, "b": 3.842, "c": 11.215}, "sites": [["Sb", "4c", 0.0289, 0.25, 0.1732], ["Sb", "4c", 0.3526, 0.25, 0.965], ["S", "4c", 0.0496, 0.25, 0.6223], ["S", "4c", 0.2045, 0.25, 0.3091], ["S", "4c", 0.376, 0.25, 0.5608]], "relaxed_in": "r²SCAN+rVV10", "starting_structure": "a calculated one from the Materials Project"}, "values": {"barrier_eV": 0.67, "path_crosses_the_crystal": "along b", "hops_calculated_in_DFT": [{"between": "S2 and S3", "length_Å": 3.51, "saddle_above_the_lowest_form_eV": 0.67}, {"between": "S2 and S1", "length_Å": 3.58, "saddle_above_the_lowest_form_eV": 0.82}, {"between": "S1 and S1", "length_Å": 3.54, "saddle_above_the_lowest_form_eV": 1.09}], "energy_above_the_lowest_form_eV": {"S2": 0.0, "S3": 0.08, "S1": 0.82}, "neighbours_of_the_moving_ion": {"at_the_limiting_saddle": "1 Sb at 2.40 Å, 1 more Sb at 2.86 Å and 4 S at 3.10 to 3.53 Å", "nearest_other_atom_there": "Sb at 3.20 Å", "nearest_Sb_there_had_they_not_moved": "1.92 Å", "nearest_Sb_when_it_is_on_its_lattice_site": "2 at 2.54 Å"}, "by_the_learned_potential_alone": {"barrier_without_size_correction_eV": 0.67, "energies_along_the_limiting_hop_without_size_correction_eV": [0.05, 0.33, 0.67, 0.49, 0.27, 0.1, 0.0], "limiting_hop_bows_by_Å": 0.2}}, "ground_state": {"method": "r²SCAN+rVV10", "program": "our DFT code", "energy_above_hull_meV_per_atom": 0, "magnetic_order": "none"}, "notes_on_the_results": {"notes": ["As the potential relaxes it in this supercell, without DFT, the vacancy is lowest at S3. It is 0.03 eV higher at S2 and 0.33 eV higher at S1.", "The barrier isn't corrected for the strain between the defect and its periodic copies, which is often worth 0.1 eV. The potential's correction, from a cell of 240 atoms (19.8 Å), wasn't applied, since the potential is too far from r²SCAN+rVV10 here. By a sum over point charges, the charge's interaction with its copies makes the barrier too high by about 0.5 eV divided by the static permittivity, which wasn't calculated.", "On the potential's vacancy and saddle, r²SCAN+rVV10 found forces of 0.08 eV/Å (rms). Relaxing them in r²SCAN+rVV10 moved atoms by up to 0.10 Å. That took 1 step for the vacancy and 1 step for the saddle.", "By the potential alone, on structures that it relaxed and with its size corrections, joining hops into one network in the bc plane takes 0.39 eV more than its own easiest path.", "No barrier is given for all three directions, since what the learned potential takes for a saddle is, in DFT, lower than the place that it leads from, so the true saddle wasn't found.", "To the potential this lattice is squeezed, with a mean pressure of 1.0 GPa, which can shift its own values.", "In the supercell the potential has 0.67 eV for the saddle that limits its own easiest path, and on the same structures, with no atom moved, a second potential, PET-OMat, has 0.59 eV.", "The search follows a limited number of forms and hops, and can miss a lower path. Of 13 candidate hops, 8 were followed to a saddle.", "The remaining notes are on the crystal's structure and ground state.", "The crystal's relaxation began in space group Pmn2_1 with 20 atoms in the primitive cell, and ended within 0.03 Å of the higher symmetry of space group Pnma.", "Only estimates put some other structures of this formula higher, so one may still be lower. They rest partly on a stored DFT result in ABINIT's r²SCAN, shifted by a fit to the scale of our DFT code's r²SCAN+rVV10, and partly on a structure that a learned potential relaxed, and DFT didn't."]}, "run_times": {"this_property": ["The learned potential PET-MAD, relaxations and nudged elastic bands for a vacancy's hops (59 atoms, at least 8 paths, minima and saddles relaxed again with 239 atoms): 5.2 min on 16 vCPUs (AMD EPYC).", "The learned potential PET-MAD, finite-difference Hessian to precondition DFT's steps, 6 runs (59 atoms): 33 to 40 s each on 4 vCPUs (AMD EPYC), summing to 3.6 min.", "Our DFT code, r²SCAN+rVV10 single point, 19 runs (59 atoms, 1 k-point, charged cell): 15 to 26 s each on 4 vCPUs, summing to 6.6 min.", "Together these used 2.1 vCPU-hours."]}}